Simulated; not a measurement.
{"formula": "MoP2", "space_group": "C2/m", "property": "relaxed structure and formation energy", "method": {"name": "r²SCAN", "program": "dft", "known_error": "On compounds other than oxides and halides in our tests, it missed measured formation enthalpies by 0.06 eV per atom and volumes by 1.6% on average. Its competing phases and elements may have used any of our builds. Put on one zero, their energies agreed within 0.13 meV per atom in nine of ten, but about one magnetic run in fifty ended in another state."}, "notes": ["A learned potential took the relaxation's first steps, and DFT finished it. No distortion of lower symmetry was looked for, except any that an order of spins or orbitals brings, so the crystal may be unstable against one.", "The hull is built from a list of measured and predicted phases of these elements, in the same method. Most of those were relaxed by a learned potential and then loosely by DFT, which in a few left the potential's cell as it was.", "In our tests the cohesive energies of 22 transition metals missed by 0.4 eV per atom on average, and a compound carries its elements' errors in proportion.", "The states at the Fermi level are averaged over about 0.1 eV.", "A label such as P1 counts that element's sites, in the structure's order.", "The formation energy is relative to bcc Mo and black P (measured enthalpies usually start from red P or else from white P, which lies higher)."], "values": {"formation_energy_eV_per_atom": -0.523, "energy_above_hull_meV_per_atom": 35, "cohesive_energy_eV_per_atom": 4.66, "band_gap_eV": 0.0, "states_at_fermi_level_per_eV_per_atom": 0.22, "unenhanced_sommerfeld_coefficient_mJ_per_K2_per_mol_of_atoms": 0.51, "density_g_per_cm3": 5.97, "volume_Å3_per_atom": 14.64, "magnetic_order": "none", "dimensions_of_bonding": 3, "is_polar": false, "nearest_neighbours_Å": {"P–P": 2.2, "Mo–P": 2.47}, "neighbours": {"Mo": "8 P at 2.47 to 2.61 Å and 3 Mo (1 at 2.94 and 2 at 3.17 Å)", "P1": "3 P (1 at 2.20 and 2 at 2.63 Å) and 3 Mo (1 at 2.47 and 2 at 2.48 Å)", "P2": "5 Mo (2 at 2.51, 1 at 2.54 and 2 at 2.61 Å) and 3 P (2 at 2.71 and 1 at 2.73 Å)"}, "lowest_mixture_of_other_formulas": [{"formula": "Mo2P3", "space_group": "P-6m2", "share_of_atoms": 0.667, "formation_energy_eV_per_atom": -0.609, "structure_is_from": "OQMD"}, {"formula": "MoP4", "space_group": "C2/c", "share_of_atoms": 0.333, "formation_energy_eV_per_atom": -0.396, "structure_is_from": "the Materials Project"}], "energy_above_that_mixture_meV_per_atom": 15}, "measured": ["Measured on MoP2 (orthorhombic Cmc21): band gap 0 eV (metallic, no gap)."], "structure": {"cell": {"a": 8.479, "b": 3.17, "c": 7.489, "beta": 119.23}, "sites": [["Mo", "4i", 0.1582, 0, 0.2065], ["P", "4i", 0.1391, 0, 0.5254], ["P", "4i", 0.3982, 0, 0.096]], "relaxed_in": "r²SCAN", "before_relaxation": {"source": "a calculated one from the Alexandria database", "space_group": "C2/m", "cell": {"a": 8.513, "b": 3.164, "c": 7.527, "beta": 119.23}, "sites": [["Mo", "4i", 0.1581, 0, 0.2067], ["P", "4i", 0.1389, 0, 0.525], ["P", "4i", 0.3979, 0, 0.0978]]}}, "notes_on_the_results": {"notes": ["Through its 8 P, Mo shares faces with 3 Mo, edges with 6 Mo, and corners with 4 Mo.", "The crystal lies 35 meV per atom above another structure of this formula, one from the Materials Project in space group Cmc2_1. That structure has a formation energy of −0.559 eV per atom and 14.8 Å³ per atom, and is listed with 6 atoms in its primitive cell. On its own mesh of k-points, that structure's gap is zero in r²SCAN. The Materials Project or the COD lists a sample in that space group.", "The relaxed crystal is itself among the listed phases, one built by analogy with a form of WP₂.", "No lower state came from starting with parallel spins.", "Its electrons could fill whole bands, but these overlap the next by at least 0.88 eV."]}, "run_times": {"relaxation_and_ground_state": ["The learned potential PET-MAD, first guess at the structure, which DFT may not use (6 atoms): 11 s on 4 vCPUs (AMD EPYC).", "r²SCAN single point, 5 runs (6 atoms): from 6 s (108 k-points, spin-polarised) to 17 s (1,080 k-points) on 4 vCPUs (AMD EPYC), summing to 46 s.", "r²SCAN relaxation (6 atoms, 480 k-points, 7 steps): 9 s on 16 vCPUs (AMD EPYC).", "r²SCAN single point with band energies (6 atoms, 480 k-points, bands at 691 k-points): 8 s on 16 vCPUs (AMD EPYC).", "Together these used 8.3 vCPU-minutes."]}}